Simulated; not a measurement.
{"property": "adsorption energy", "adsorbate": "EtCOOH", "adsorbate_name": "propionic acid", "adsorbate_formula": "C3H6O2", "surface": "bare W(110)", "series": ["Adsorption of the carboxylic acids, RCOOH, on bare W(110), changing the group R", "Adsorption of ethyl compounds, EtX, on bare W(110), changing the head group X", "Adsorption of EtCOOH on the close-packed faces of bare metals, changing the metal", "Adsorption of EtCOOH on the metals, nitrides and oxides that meet in selective deposition, changing the surface"], "definition": "The energy of the slab with one adsorbate, less those of the relaxed clean slab and the free adsorbate, so that a negative one means binding. It has no zero-point, thermal or spin–orbit term.", "method": "Plane-wave PAW DFT, with a dipole correction and Gaussian smearing of 0.2 eV, extrapolated to none. r²SCAN+rVV10 relaxed the slabs at a cutoff of 570 eV with a Γ-centred 3×3 mesh. rev-vdW-DF2 and vdW-DF2 each relaxed the lowest structure and its references again, with no search of its own (so a looser form may be lower in it) and with the slab scaled to its own lattice, at 510 eV (570 for vdW-DF2). The free adsorbate is in a box, at Γ with 0.01 eV of smearing, relaxed from a conformer that the learned potential OrbMol chose. The DFT code's cutoffs are the middle of a smooth edge, and its single points have its search for lower electronic states. The slab's runs have no spin.", "slab": "The slab was cut from the bulk crystal, with 4 atomic layers. The lowest 2 are held at the bulk's places. Its cell has 64 W, and one adsorbate on one side, which is 0.88 per nm².", "search": "The learned potential PET-MAD with D3 and another learned potential proposed poses from 240 starts and 48 further moves. DFT took a few steps in 10 trials, and went on to relax 3. The search was for the whole molecule, and didn't look for its reactions, whose products may lie much lower. Starts were put in contact, so a barrier may lie between the gas and a structure here.", "known_errors": "Against 16 measured energies of NH₃ and small organic molecules on Cu, Ag, Au and Pt, r²SCAN+rVV10 failed our check. It missed them by 0.22 eV on average (31% of their mean), always binding too strongly, and changes between like cases by 0.22 eV (42%). The other methods' errors in the energies were 11% in rev-vdW-DF2, 34% in vdW-DF2 and 55% in RPBE (4 cases). Against the RPA on its own structures, on Cu, Ru, Mo and TiN, r²SCAN+rVV10 bound molecules more strongly by 0.42 eV on average (44%, in 38 cases), and atoms and radicals by 0.45 eV (12%, in 17). rev-vdW-DF2 did so by 21% and 13%. In 70 random cases, two searches that were at least as thorough as this one differed by over 0.05 eV in five (by up to 1.2 eV, or about 50%), and in a sixth only one of them found a minimum with the molecule whole. So a lower structure is missed in a few per cent or more. In 25 cases, 1.3 to 2 times the area moved the energy by 0.02 eV on average (1%), and 0.19 at most. On ten metallic faces two more held layers moved CO's and O's energies by 0.06 eV on average (2%), and by 0.13 at most.", "adsorption_energy_eV": {"r²SCAN+rVV10": -2.18, "rev-vdW-DF2": -1.89, "vdW-DF2": -1.27}, "agreement": "The 3 functionals agree on the sign. They span 0.91 eV, or 42% of r²SCAN+rVV10's value.", "log10_of_the_desorption_rate_per_s": {"about": "Only an estimate, which takes the binding energy for the barrier. Its prefactor of 1e16 per second is assumed, and could be off by two or three powers of ten. Each 0.1 eV of error in the energy is about another, and r²SCAN+rVV10 mostly binds too strongly, so the true rate is probably higher, and may lie outside the range. A reaction may come first.", "150 °C": {"r²SCAN+rVV10": -10, "range_over_the_functionals": [-10, 1]}, "300 °C": {"r²SCAN+rVV10": -3, "range_over_the_functionals": [-3, 5]}}, "in_r²SCAN+rVV10": {"geometry": {"about": "A bond here is a distance within 0.4 Å of the sum of two covalent radii, or 0.3 Å with H.", "binding": "1 of its C is bonded to 1 W of the surface; 1 of its O is bonded to 2 W of the surface; 1 of its O is bonded to 1 W of the surface.", "bonds_to_the_surface": {"adsorbate C (which had bonds to 1 C and 2 O) to surface W": {"ang": [2.2], "bond_index_ICOBI": [0.56]}, "adsorbate O (which had bonds to 1 C) to surface W": {"ang": [2.11, 2.17], "bond_index_ICOBI": [0.42, 0.36]}, "adsorbate O (which had bonds to 1 C and 1 H) to surface W": {"ang": [2.2], "bond_index_ICOBI": [0.32]}}, "height_of_its_lowest_O_over_the_outermost_W_ang": 1.57, "its_most_changed_bonds_free_and_adsorbed_ang": {"C–O": [[1.204, 1.45], [1.356, 1.471]]}, "largest_move_in_the_slab_but_for_H_ang": {"W": 0.13}, "shortest_distance_to_its_periodic_images_ang": 6.44}, "parts_of_the_energy_eV": {"straining_the_slab": 0.25, "straining_the_adsorbate": 4.03, "between_its_periodic_images_without_the_slab": 0.01, "joining_the_two_in_those_shapes": -6.47}, "rVV10's_term_within_the_whole_eV": -0.51, "bader_charges_e": {"net_on_the_adsorbate's_atoms": -1.08, "at_its_closest_bonds_before_and_after": {"adsorbate C (which had bonds to 1 C and 2 O)": [1.63, 0.54], "adsorbate O (which had bonds to 1 C)": [-1.23, -1.15], "adsorbate O (which had bonds to 1 C and 1 H)": [-1.15, -1.15], "surface W": [-0.06, 0.23]}}, "dipole_of_the_free_adsorbate_debye": 1.65, "work_function_clean_and_covered_eV": [4.99, 4.24], "d_band_centre_of_the_clean_site_from_the_fermi_level_eV": {"W": 0.0}, "other_relaxed_structures": [{"binding": "1 of its C is bonded to 1 W of the surface; 1 of its O is bonded to 2 W of the surface; 1 of its O is bonded to 1 W of the surface.", "closest_bonds": ["adsorbate C (which had bonds to 1 C and 2 O) to surface W, 2.19 Å", "adsorbate O (which had bonds to 1 C) to surface W, 2.10 Å"], "energy_from_the_same_zero_eV": -2.04}, {"binding": "1 of its O is bonded to 1 W of the surface.", "closest_bonds": ["adsorbate O (which had bonds to 1 C) to surface W, 2.11 Å"], "energy_from_the_same_zero_eV": -1.36}], "structure": {"about": "In Å, from the slab's nearest atom, with z along the outward normal.", "cell_ang": [[10.951, 0.0, 0.0], [-3.65, 10.325, 0.0], [0.0, 0.0, 28.0]], "adsorbate": ["C 0.58 3.77 3.42", "C 1.38 2.49 3.33", "C 1.43 1.84 1.96", "O 0.10 1.44 1.54", "O 2.20 0.60 2.11", "H 0.56 4.13 4.45", "H 1.03 4.56 2.80", "H -0.45 3.63 3.09", "H 2.42 2.66 3.63", "H 0.96 1.74 4.03", "H 1.71 -0.06 2.64"], "nearest_atoms_of_the_slab": ["W 0.00 0.00 0.00", "W -0.89 2.63 0.03", "W 2.82 0.03 0.08", "W 1.94 2.71 0.00", "W 0.96 5.23 -0.03", "W -2.73 0.04 -0.05", "W 0.94 -2.53 -0.04", "W -1.77 5.21 -0.04", "W 0.96 1.35 -2.17", "W 4.62 2.66 -0.05"]}}, "as_the_other_functionals_relaxed_it": {"rev-vdW-DF2": {"lattice_longer_by_percent": 0.3, "bond_from_its_C_to_W_ang": 2.22}, "vdW-DF2": {"lattice_longer_by_percent": 2.7, "bond_from_its_C_to_W_ang": 2.27}}, "orbital_levels_from_the_vacuum_eV": {"about": "An empty level within 1.2 eV of the vacuum is left out.", "r²SCAN+rVV10": {"free_adsorbate": {"highest_filled": -6.78}}}, "runs_below": "They are those on the slab with its adsorbate, and any that ran out of memory. The references' had like inputs, and are left out with their warnings. The first steps were stopped after six on purpose, which the DFT code can call a failure.", "run_times": ["relaxations with a learned potential, and not DFT (75 atoms): 28 s on one shared H100.", "search for poses with the learned potential PET-MAD-S 1.6.0 and D3 (75 atoms): 776 s on 16 vCPUs (AMD EPYC).", "r²SCAN+rVV10 first steps from several poses in the DFT code, 3 runs (75 atoms): 1,039 to 2,198 s each on 8 vCPUs (AMD EPYC).", "r²SCAN+rVV10 relaxation, 3 runs (75 atoms): 588 to 949 s each on 8 vCPUs (AMD EPYC).", "run in the DFT code that needed more memory, 2 runs: 329 to 541 s each on 8 vCPUs (AMD EPYC).", "r²SCAN+rVV10 single point (75 atoms): 378 s on 16 vCPUs (AMD EPYC).", "r²SCAN+rVV10 single point, 2 runs (75 atoms): 476 to 521 s each on 8 vCPUs (AMD EPYC).", "rev-vdW-DF2 relaxation (75 atoms): 519 s on 8 vCPUs (AMD EPYC).", "rev-vdW-DF2 single point (75 atoms): 138 s on 8 vCPUs (AMD EPYC).", "vdW-DF2 relaxation (75 atoms): 545 s on 8 vCPUs (AMD EPYC).", "vdW-DF2 single point (75 atoms): 74 s on 16 vCPUs (AMD EPYC)."]}